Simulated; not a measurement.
{"material": "perovskite SrZrO₃ with 1 Al for Zr and 1 F for O in 8 formula units, in the lowest arrangement found, stress-free", "wanted": "its permittivity, soft modes and gap, as a capacitor's dielectric", "series": ["perovskite SrMO₃ with 1 Al for M and 1 F for O in 8 formula units, in the lowest arrangement found, stress-free: M changes", "perovskite AZrO₃ with 1 Al for Zr and 1 F for O in 8 formula units, in the lowest arrangement found, stress-free: A changes", "perovskite SrZrO₃ with 1 Al for Zr in 8 formula units, made neutral, in the lowest arrangement found, stress-free: what makes it neutral changes", "perovskite SrZrO₃ with 1 M for Zr and 1 F for O in 8 formula units, in the lowest arrangement found, stress-free: M changes"], "method": "Plane-wave PAW DFT in VASP 6.6.1 (a patched build, r10 and r13), at 0 K and without spin, in a neutral periodic cell, Sr₈Zr₇AlO₂₃F. It has a cutoff of 600 eV, mostly the GW potentials, a correction for Pulay stress, and 8 k-points, moved a quarter of a step off Γ. The learned potential PET-MAD relaxed all 3 distinct arrangements of the added and missing atoms. It then searched for distortions from 40 shaken starts, and PBEsol relaxed its lowest 3 minima and went on from the lowest. Each functional relaxed the atoms and the lattice itself, and went on downhill wherever a vibration at Γ was unstable, alone or with a strain, whose stiffness was taken from the learned potential. So only distortions with this cell's period were tried. Force constants are by central differences: along all 117 directions in PBEsol, and along the soft and polar ones (21 in r²SCAN+rVV10 and 21 in the LDA) in the others, with PBEsol's between the rest. Optical permittivities and Born charges are by perturbation theory, which VASP doesn't have for meta-GGAs. So each permittivity that is labelled r²SCAN+rVV10 has that functional's structure and forces, but PBEsol's optical part and Born charges on that structure. For fields of 1 MV/cm, the atoms are relaxed at fixed strain under the field's forces on their zero-field Born charges, with the symmetry that the field leaves. Gaps are on a finer mesh through Γ. A hybrid's is for the r²SCAN+rVV10 structure, as PBEsol's gap there plus the hybrid's change from it on a coarse mesh. The dielectric-dependent hybrid is PBE0 with its share of exact exchange set to 1 over PBEsol's mean optical permittivity there. In the LDA the force constants and the relaxations in a field have a real-space grid twice as fine as the structure's, since the force on Zr is sensitive to it.", "definitions": "Permittivities are relative and at fixed strain, for one domain with classical ions at 0 K, and have no part from moving walls, hopping defects or carriers. a, b and c are the conventional axes of the ideal perovskite structure, as this cell deforms them. Where it shears them, values along a, b and c are along the three perpendicular directions that lie nearest to them. A mean is a third of the trace. A numerical range is for every force constant being 0.1 eV/Å² stiffer or softer, and a permittivity is given as over a value where a direction that carries a dipole is too flat to resolve. The permittivity between two fields is the change in electric displacement over the change in field, each applied to the relaxed cell. An axis's soft mode is the lowest transverse vibration that gives at least a tenth of the ions' permittivity along it, or else the one that gives most. Where several give about a tenth, a slight change in the forces can change which that is. A negative frequency is an imaginary one. A polar distortion is one that allows a polarisation which the ions on their ideal sites wouldn't, and may be only a dopant's off-centring. Shifts are from the nearest ideal sites, less the anions' mean shift. Their polarisation has no part from the electrons, and includes that of the atoms that move around a dopant or vacancy, which isn't ferroelectricity. Space groups hold within 0.012 Å, and coordinations are Hoppe's effective ones. A cell's framework is the bonds of the cations on Zr's sites, up to 1.3 times each one's mean length. The cell counts as its phase while it keeps most of the ideal framework's bonds, gains few others, and keeps roughly its shape, so it may be tilted, distorted, or rebuilt around a dopant.", "known_errors": ["Against measurements, where the first method is judged by marks that were set beforehand. In these checks alone, a cell with any polar distortion counts as having a 1/ε of 0, since none of the measured crystals is ferroelectric.", "1/ε of zirconates, hafnates, scandates and like perovskites at room temperature, in r²SCAN+rVV10, PBEsol and the LDA: 22 values are off by a mean 10%, 13% and 11%, or with signs −2.5%, −8% and −2.3% (mark 20%). That passes.", "1/ε between undoped oxides or their axes, in r²SCAN+rVV10, PBEsol and the LDA: 20 changes are off by 23%, 24% and 26% of their mean size (mark 50%); the sign is right in 20, 20 and 20 of 20 (mark 80%). That passes. Scored again afterwards, with each polar cell's own permittivity: 20 changes are off by 24%, 26% and 26% of their mean size; the sign is right in 20, 19 and 20 of 20.", "1/ε with doping or alloying, in rutile, perovskites and MgO, where Al in rutile has only a sign, in r²SCAN+rVV10, PBEsol and the LDA: 7 changes are off by 132%, 122% and 136% of their mean size (mark 50%); the sign is right in 8, 5 and 7 of 10 (mark 80%). That misses. Scored again afterwards, with each polar cell's own permittivity: 7 changes are off by 62%, 72% and 63% of their mean size; the sign is right in 8, 6 and 7 of 10.", "The permittivity in a field has no check against measurements for such oxides.", "Undoped oxides' soft modes at room temperature, in r²SCAN+rVV10, PBEsol and the LDA: 11 values are off by a mean 17%, 27% and 15%, or with signs −14%, −27% and −9% (mark 15%). That misses.", "Undoped oxides' lattice constants at room temperature, in r²SCAN+rVV10, PBEsol and the LDA: 12 values are off by a mean 0.2%, 0.3% and 1.2%, or with signs −0.2%, −0.3% and −1.2% (mark 0.5%). That passes.", "Undoped oxides' optical permittivity, which for the first method is PBEsol's on its structure, in r²SCAN+rVV10, PBEsol and the LDA: 7 values are off by a mean 15%, 16% and 15%, or with signs 15%, 16% and 15% (mark 10%). That misses.", "Undoped oxides' gaps, mostly optical ones, in HSE06, the dielectric-dependent hybrid, r²SCAN+rVV10, PBEsol and the LDA: 18 values are off by a mean 8%, 6%, 29%, 42% and 40%, or with signs −2.6%, 3.0%, −29%, −42% and −40% (mark 10%); 11 changes are off by 38%, 20%, 38%, 48% and 43% of their mean size (mark 50%); the sign is right in 10, 11, 10, 9 and 10 of 11 (mark 80%). That passes.", "A ferroelectric cell's permittivity is that of one frozen domain. So a dopant or strain that makes it more polar can lower it here, and yet raise it at room temperature, by bringing the Curie point nearer. No such permittivity has a check against measurements.", "A finer k-mesh moved a soft mode's force constant by up to 0.1 eV/Å² in rutile, anatase and SrTiO₃, which is about 3% of a permittivity of 100, and 30% of one of 1,000. Equivalent axes can differ by as much. Four cases were repeated whole on finer meshes, which moved their gaps by under 1%.", "In the first 63 repeats in Quantum ESPRESSO, with other potentials, PBEsol's 1/ε differed by a median 3%. Soft crystals differed more: KTaO₃'s permittivity was about 330 here and 2,500 there, and BaO's 109 and 75.", "A doped cell is one arrangement, and not an average over them. So the arrangement, and the cell's shape, can decide the sign of a change, and of a trend with the share.", "The learned potential slightly favours polar forms. Of the first 135 cells that were searched again from another seed, two ended lower, by 1 and 4 meV per formula unit. "], "doubts": ["Some of these results are doubtful; see the notes after them."], "static_permittivity_along_a_b_c": {"r²SCAN+rVV10": [32.3, 36.6, 31.3], "PBEsol": [33.3, 39.8, 32.6], "LDA": [29.8, 35.3, 29.2]}, "mean_static_permittivity": {"r²SCAN+rVV10": 33.4, "PBEsol": 35.2, "LDA": 31.4}, "principal_static_permittivities": {"r²SCAN+rVV10": [27.2, 29.4, 43.6], "PBEsol": [28.6, 31.5, 45.6], "LDA": [25.8, 28.1, 40.3]}, "optical_permittivity_along_a_b_c": {"PBEsol on the r²SCAN+rVV10 structure": [4.51, 4.46, 4.52], "PBEsol": [4.5, 4.45, 4.51], "LDA": [4.5, 4.45, 4.51]}, "along b (the most polarisable axis in PBEsol)": {"static_permittivity's_numerical_range": {"r²SCAN+rVV10": [35.1, 38.5], "PBEsol": [38.0, 42.0], "LDA": [33.8, 37.1]}, "permittivity_between_fields_of_±1_MV_per_cm": {"r²SCAN+rVV10": 36.6, "PBEsol": 39.7, "LDA": 35.2}, "polarisation_gained_in_each_field_uC_per_cm2": {"r²SCAN+rVV10": [3.15, 3.16], "PBEsol": [3.43, 3.42], "LDA": [3.02, 3.04]}, "energy_stored_in_each_field_J_per_cm3": {"r²SCAN+rVV10": [1.57, 1.57], "PBEsol": [1.71, 1.7], "LDA": [1.51, 1.52]}}, "soft_mode_along_a_b_c_per_cm": {"r²SCAN+rVV10": [90, 208, 217], "PBEsol": [222, 201, 209], "LDA": [231, 207, 175]}, "its_share_of_the_ions'_permittivity": {"r²SCAN+rVV10": [0.08, 0.09, 0.1], "PBEsol": [0.08, 0.1, 0.09], "LDA": [0.09, 0.1, 0.08]}, "the_cell's_lowest_and_highest_optical_vibration_per_cm": {"PBEsol": [65, 793]}, "gap_eV": {"r²SCAN+rVV10": 4.11, "PBEsol": 3.62, "LDA": 3.67, "HSE06": 5.17, "dielectric-dependent hybrid": 5.68}, "dielectric-dependent_hybrid's_share_of_exact_exchange": 0.223, "space_group": {"r²SCAN+rVV10": "P1, with a polar distortion", "PBEsol": "P1, with a polar distortion", "LDA": "P1, with a polar distortion"}, "a_b_c_A": {"r²SCAN+rVV10": [4.059, 4.08, 4.063], "PBEsol": [4.051, 4.072, 4.055], "LDA": [4.017, 4.035, 4.021]}, "angles_deg": {"r²SCAN+rVV10": [90.1, 90.1, 90.0], "PBEsol": [90.1, 90.2, 90.0], "LDA": [90.1, 90.2, 90.0]}, "volume_per_formula_unit_A3": {"r²SCAN+rVV10": 67.29, "PBEsol": 66.9, "LDA": 65.17}, "mean_polar_shift_of_Zr_along_a_b_c_A": {"r²SCAN+rVV10": [0.0, 0.032, 0.006], "PBEsol": [0.0, 0.033, 0.007], "LDA": [-0.001, 0.032, 0.008]}, "polarisation_of_the_ions'_shifts_by_formal_charges_uC_per_cm2": {"r²SCAN+rVV10": 2.6, "PBEsol": 2.8, "LDA": 2.9}, "mean_angle_at_the_anions_that_join_octahedra_deg": {"r²SCAN+rVV10": 158.2, "PBEsol": 157.1, "LDA": 156.3}, "what_explains_them_in_r²SCAN+rVV10": {"by_element": {"Sr": {"mean_bond_A": 2.691, "shortest_bond_A": 2.475, "coordination": 8.3, "largest_shift_A": 0.19, "mean_PBEsol_born_charge_along_a_b_c_e": [2.5, 2.52, 2.52]}, "Zr": {"mean_bond_A": 2.086, "shortest_bond_A": 1.982, "coordination": 5.9, "largest_shift_A": 0.16, "mean_PBEsol_born_charge_along_a_b_c_e": [5.78, 5.68, 5.78]}, "Al": {"mean_bond_A": 1.948, "shortest_bond_A": 1.874, "coordination": 5.8, "largest_shift_A": 0.1, "mean_PBEsol_born_charge_along_a_b_c_e": [3.76, 3.24, 3.8]}, "O": {"largest_shift_A": 0.52, "mean_PBEsol_born_charge_along_a_b_c_e": [-2.74, -2.65, -2.74]}, "F": {"largest_shift_A": 0.27, "mean_PBEsol_born_charge_along_a_b_c_e": [-1.33, -2.14, -1.29]}}, "framework's_bonds": {"ideal": 48, "lost": 0, "new": 0}, "valence_edge": {"over_the_mean_potential_at_the_oxygen_cores_eV": 121.84, "elements'_shares": {"O": 0.95}}, "conduction_edge": {"over_the_mean_potential_at_the_oxygen_cores_eV": 125.95, "elements'_shares": {"Zr": 0.85, "Sr": 0.08, "O": 0.07}}}, "changes": {"from": "perovskite SrZrO₃, stress-free", "1000 over the mean static permittivity": {"r²SCAN+rVV10": 0.8, "PBEsol": 1.6, "LDA": 1.3, "methods_agree_on_the_sign": "yes"}, "the permittivity between fields of ±1 MV/cm along the most polarisable axis": {"r²SCAN+rVV10": 0.7, "PBEsol": 0.3, "LDA": 0.1, "methods_agree_on_the_sign": "too close to tell"}, "the gap, in eV": {"r²SCAN+rVV10": -0.19, "PBEsol": -0.14, "LDA": -0.13, "HSE06": -0.18, "dielectric-dependent hybrid": -0.09, "methods_agree_on_the_sign": "yes"}}, "r²SCAN+rVV10_structure": {"cell_A": [[8.119, 0.003, -0.005], [0.003, 8.16, -0.007], [-0.005, -0.007, 8.126]], "fractional_positions": {"Sr": "0.9947 0.9940 0.0116; 0.9912 0.9937 0.5132; 0.0107 0.5147 0.9902; 0.0139 0.5112 0.5027; 0.4816 0.9909 0.9980; 0.4868 0.9921 0.5174; 0.5118 0.5102 0.9879; 0.5038 0.5046 0.4868", "Zr": "0.2500 0.2488 0.2493; 0.2521 0.2681 0.7523; 0.2503 0.7510 0.2514; 0.7496 0.2505 0.2491; 0.7502 0.2499 0.7496; 0.7490 0.7518 0.2505; 0.7497 0.7514 0.7498", "Al": "0.2516 0.7369 0.7520", "O": "0.2112 0.2158 0.9966; 0.0005 0.2006 0.2848; 0.3028 0.9990 0.2668; 0.2925 0.2659 0.5024; 0.0031 0.2681 0.7040; 0.2352 0.7722 0.9892; 0.9998 0.7971 0.2652; 0.1992 0.4994 0.2370; 0.2635 0.7324 0.5125; 0.0115 0.7298 0.7360; 0.2703 0.5092 0.7755; 0.7897 0.2987 0.9981; 0.4991 0.2999 0.2119; 0.7147 0.0002 0.1961; 0.7097 0.2052 0.4991; 0.4975 0.2166 0.7889; 0.7807 0.0001 0.7897; 0.7662 0.7036 0.9997; 0.4998 0.7012 0.2350; 0.7857 0.5015 0.3007; 0.7331 0.7996 0.5001; 0.4877 0.7752 0.7648; 0.7204 0.5004 0.7082", "F": "0.2288 0.9887 0.7256"}}, "notes_on_the_results": {"doubts": ["In r²SCAN+rVV10, PBEsol and the LDA the cell is polar, so its permittivity may be a frozen ferroelectric's, and far from that at room temperature."]}, "run_times": ["a search with the learned potential PET-MAD (40 atoms): 240 s on 16 vCPUs (AMD EPYC).", "PBEsol relaxation in VASP, 4 runs (40 atoms): 219 to 709 s each on 32 vCPUs (AMD EPYC).", "PBEsol forces on displaced atoms in VASP, 13 runs (40 atoms): 1,201 to 2,479 s each on 32 vCPUs (AMD EPYC, Intel Xeon).", "r²SCAN+rVV10 relaxation in VASP (40 atoms): 1,323 s on 32 vCPUs (AMD EPYC).", "PBEsol permittivity and Born charges by perturbation theory in VASP, 2 runs (40 atoms): 975 to 1,245 s each on 32 vCPUs (AMD EPYC).", "r²SCAN+rVV10 forces on displaced atoms in VASP, 8 runs (40 atoms): 784 to 1,414 s each on 32 vCPUs (AMD EPYC, Intel Xeon).", "LDA relaxation in VASP (40 atoms): 384 s on 32 vCPUs (AMD EPYC).", "LDA forces on displaced atoms in VASP, 7 runs (40 atoms): 451 to 1,794 s each on 32 vCPUs (AMD EPYC, Intel Xeon).", "r²SCAN+rVV10 relaxation under constant forces in VASP, 2 runs (40 atoms): 836 to 1,097 s each on 32 vCPUs (AMD EPYC).", "r²SCAN+rVV10 levels on a fine mesh in VASP (40 atoms): 865 s on 32 vCPUs (AMD EPYC).", "PBEsol relaxation under constant forces in VASP, 2 runs (40 atoms): 342 s each on 32 vCPUs (AMD EPYC).", "PBEsol levels on a fine mesh in VASP, 2 runs (40 atoms): 452 to 483 s each on 32 vCPUs (AMD EPYC).", "LDA permittivity and Born charges by perturbation theory in VASP (40 atoms): 2,134 s on 32 vCPUs (Intel Xeon).", "LDA relaxation under constant forces in VASP, 2 runs (40 atoms): 258 to 266 s each on 32 vCPUs (Intel Xeon).", "LDA levels on a fine mesh in VASP (40 atoms): 456 s on 32 vCPUs (AMD EPYC).", "HSE06 single point in VASP (40 atoms): 1,058 s on 32 vCPUs (AMD EPYC).", "dielectric-dependent hybrid single point in VASP (40 atoms): 1,227 s on 32 vCPUs (AMD EPYC)."]}